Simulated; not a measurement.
{"formula": "Cs2RbYBr6", "space_group": "P2_1/c", "property": "relaxed structure and formation energy", "method": {"name": "r²SCAN+rVV10", "program": "dft"}, "notes": ["A learned potential took the relaxation's first steps, and DFT finished it. No distortion of lower symmetry was looked for, except any that an order of spins or orbitals brings, so the crystal may be unstable against one.", "The hull is built from a list of measured and predicted phases of these elements, in the same method. Most of those were relaxed by a learned potential and then loosely by DFT, which in a few left the potential's cell as it was.", "In our tests the cohesive energies of 22 transition metals missed by 0.4 eV per atom on average, and a compound carries its elements' errors in proportion.", "A label such as Br1 counts that element's sites, in the structure's order.", "The formation energy is relative to bcc Cs, bcc Rb, hcp Y (ferromagnetic in r²SCAN+rVV10, unlike the real metal; the moments lower that metal by about 40 meV per Y atom) and solid Br₂.", "The gap of a halide in r²SCAN+rVV10 is typically 25 to 35% too narrow, by our tests."], "structure": {"cell": {"a": 7.902, "b": 8.659, "c": 14.13, "beta": 123.43}, "sites": [["Cs", "4e", 0.2226, 0.0772, 0.7527], ["Rb", "2a", 0, 0, 0], ["Y", "2d", 0.5, 0, 0.5], ["Br", "4e", 0.1654, 0.1679, 0.4611], ["Br", "4e", 0.2909, 0.7209, 0.4562], ["Br", "4e", 0.355, 0.0201, 0.2708]], "relaxed_in": "r²SCAN+rVV10", "before_relaxation": {"source": "a calculated one from the Alexandria database", "space_group": "P2_1/c", "cell": {"a": 8.339, "b": 8.741, "c": 14.561, "beta": 124.74}, "sites": [["Cs", "4e", 0.2275, 0.0658, 0.7491], ["Rb", "2a", 0, 0, 0], ["Y", "2d", 0.5, 0, 0.5], ["Br", "4e", 0.1819, 0.1789, 0.456], ["Br", "4e", 0.2746, 0.7312, 0.448], ["Br", "4e", 0.3683, 0.0283, 0.2747]]}}, "values": {"formation_energy_eV_per_atom": -2.119, "energy_above_hull_meV_per_atom": 24, "cohesive_energy_eV_per_atom": 3.68, "band_gap_eV": 4.97, "gap_is_direct": false, "least_direct_gap_eV": 5.03, "density_g_per_cm3": 3.78, "volume_Å3_per_atom": 40.34, "magnetic_order": "none", "dimensions_of_bonding": 3, "is_polar": false, "nearest_neighbours_Å": {"Y–Br": 2.78, "Rb–Br": 3.27, "Cs–Br": 3.58}, "neighbours": {"Cs": "9 Br (8 at 3.58 to 3.98 and 1 at 4.47 Å) [1 more Br at 5.25 Å]", "Rb": "6 Br (2 at 3.27, 2 at 3.30 and 2 at 3.33 Å) [RbBr₆ octahedron, angles 85 to 95°]", "Y": "6 Br (2 at 2.78, 2 at 2.79 and 2 at 2.80 Å) [YBr₆ octahedron]", "Br1": "1 Y at 2.79 Å, 1 Rb at 3.33 Å and 3 Cs (1 at 3.58, 1 at 3.90 and 1 at 3.97 Å)", "Br2": "1 Y at 2.80 Å, 1 Rb at 3.30 Å and 3 Cs (1 at 3.68, 1 at 3.88 and 1 at 3.98 Å)", "Br3": "1 Y at 2.78 Å, 1 Rb at 3.27 Å and 3 Cs (1 at 3.61, 1 at 3.63 and 1 at 4.47 Å)"}, "lowest_mixture_of_other_formulas": [{"formula": "Cs3YBr6", "space_group": "P4_2/m", "share_of_atoms": 0.667, "formation_energy_eV_per_atom": -2.163, "structure_is_by_analogy": true}, {"formula": "Rb3YBr6", "space_group": "Pnma", "share_of_atoms": 0.333, "formation_energy_eV_per_atom": -2.104, "structure_is_by_analogy": true}], "energy_above_that_mixture_meV_per_atom": 24}, "notes_on_the_results": {"notes": ["Another structure of this formula, one from the Materials Project in space group Fm-3m, lies 31 meV per atom above the crystal.", "No moments survive from a start with parallel spins.", "The band gap is indirect, from the zone-boundary point k = (0, 0.5, 0) to Γ. The least direct gap lies at Γ. Here k is in the reciprocal axes of the conventional cell."], "on_the_method": {"known_error": "On compounds with a large volume per atom in our tests, it missed measured formation enthalpies by 0.06 eV per atom and volumes by 1.7% on average. Its competing phases and elements may have used any of our builds. Put on one zero, their energies agreed within 0.13 meV per atom in nine of ten, but about one magnetic run in fifty ended in another state."}}, "run_times": {"relaxation_and_ground_state": ["The learned potential PET-MAD, first guess at the structure, which DFT may not use (20 atoms): 14 s on 4 vCPUs (Intel Xeon).", "r²SCAN+rVV10 single point (20 atoms, 12 k-points, spin-polarised): 21 s on 16 vCPUs (Intel Xeon).", "r²SCAN+rVV10 relaxation, 2 runs (20 atoms): 13 s (60 k-points, 2 steps) and 16 s (12 k-points, 6 steps) on 16 vCPUs.", "r²SCAN+rVV10 single point with band energies, 2 runs (20 atoms, 12 k-points): 8 s (bands at 33 k-points) and 18 s (bands at 56 k-points) on 16 vCPUs (AMD EPYC).", "Together these used 21 vCPU-minutes."]}}